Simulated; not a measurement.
{"formula": "BaSi7N10", "space_group": "Pc", "property": "vacancy", "of": {"defect": "Ba vacancy", "charge": 0}, "method": {"name": "r²SCAN supercell, relaxed in a fixed cell", "program": "dft", "known_error": "In 25 pure metals the vacancy's energy was 0.3 eV from the measured one on average and up to 1.1 eV off, and five vacancies other than O's in compounds with a gap were 0.2 to 1.1 eV too low; no alloy or metallic compound was checked, and of magnetic compounds only two oxides, whose O vacancies were 0.3 and 0.9 eV too high."}, "notes": ["It is in a supercell of 72 atoms that repeats every 9.6 Å.", "In the compound the chemical potential of Ba is at most its element's, and wherever it is lower, the vacancy costs less by as much.", "Only the neutral defect was calculated, though in a crystal with a gap a charged one may cost less.", "The remaining notes are on the crystal's structure and ground state.", "The gap in r²SCAN is typically 20 to 30% too narrow, by our tests."], "caution": "Some of these results are doubtful; see the notes after them.", "structure": {"cell": {"a": 6.873, "b": 6.718, "c": 9.626, "beta": 106.22}, "sites": [["Ba", "2a", 0.0003, 0.0947, 0.0009], ["Si", "2a", 0.1103, 0.3759, 0.3648], ["Si", "2a", 0.2932, 0.3655, 0.6798], ["Si", "2a", 0.4202, 0.0269, 0.3442], ["Si", "2a", 0.476, 0.3713, 0.9851], ["Si", "2a", 0.603, 0.0276, 0.6563], ["Si", "2a", 0.6635, 0.3814, 0.2888], ["Si", "2a", 0.8508, 0.3939, 0.5996], ["N", "2a", 0.0718, 0.3885, 0.5407], ["N", "2a", 0.2154, 0.159, 0.3417], ["N", "2a", 0.2559, 0.4156, 0.8487], ["N", "2a", 0.3913, 0.1324, 0.6963], ["N", "2a", 0.4616, 0.4629, 0.1487], ["N", "2a", 0.5137, 0.1171, 0.0003], ["N", "2a", 0.6379, 0.1307, 0.307], ["N", "2a", 0.6744, 0.4996, 0.9486], ["N", "2a", 0.8009, 0.1678, 0.6546], ["N", "2a", 0.881, 0.4223, 0.2352]], "relaxed_in": "r²SCAN", "starting_structure": "a calculated one from the Materials Project"}, "values": {"formation_energy_with_its_atom_put_in_its_element_eV": 8.58, "the_same_with_no_atom_moved_eV": 9.18, "element_as": "bcc Ba (space group Im-3m)", "change_of_net_moment_muB": 2.0}, "ground_state": {"method": "r²SCAN", "program": "dft", "energy_above_hull_meV_per_atom": 0, "magnetic_order": "none"}, "notes_on_the_results": {"notes": ["Relaxing moves the nearest atoms: 10 N by up to 0.18 Å outwards.", "The crystal's gap in r²SCAN is 4.48 eV, and the vacancy leaves 1.0 empty states in it, about 0.5 eV above the valence band, and 1.0 holes in the valence band or near it.", "Many real oxides, nitrides and halides trap a hole on one or two anions beside a cation's vacancy, and a functional without exact exchange tends to spread it. So such a vacancy's empty levels may lie much deeper in the gap, and nothing here shows that it is a shallow acceptor.", "A learned potential (PET-OMat) gave DFT its first guess, and found no other low minimum by pushing the atoms around this vacancy. Four further starting structures for DFT had a new bond between two of the vacancy's anions. Those gave no clearly lower form."]}, "run_times": {"this_property": ["The learned potential PET-OMat, relaxations of a supercell with a vacancy (71 atoms, 1 defect position): 52 s on 16 vCPUs (AMD EPYC).", "r²SCAN relaxation in a fixed cell, 11 runs (9 k-points): from 30 s (71 atoms, 5 steps) to 2.2 min (71 atoms, spin-polarised, 10 steps) on 16 vCPUs (Intel Xeon), summing to 13 min.", "r²SCAN single point, 24 runs: from 10 s (36 atoms, 36 k-points) to 65 s (71 atoms, 9 k-points, spin-polarised) on 16 vCPUs (Intel Xeon), summing to 16 min.", "r²SCAN single point (36 atoms, 18 k-points): 21 s on 4 vCPUs (Intel Xeon).", "Together these used 7.8 vCPU-hours.", "Its runs, timed or not, include those on the perfect crystal, but not any shared ones behind its element's energy."]}}